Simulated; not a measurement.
{"formula": "BaVF6", "space_group": "P-1", "property": "effective masses", "method": {"name": "r²SCAN+U without spin–orbit coupling or phonons, as the bare bands' conductivity masses, averaged over each edge's carriers at 300 K", "program": "The DFT code and BoltzTraP2 26.3.1"}, "notes": ["A carrier's mass is the harmonic mean over directions.", "The distance to the next band is the least at one k-point, among the states within 0.1 eV of the edge.", "A density-of-states mass is that of one band with both spins which would hold as many carriers.", "The moments are held in their order, which a real crystal may have lost at 300 K. Another order, even of nearly the same energy, can halve or double a heavy mass.", "Values are capped at 50 mₑ. A heavier mass is only rough, and the interpolation's noise can make it far too light.", "These masses can depend strongly on the U, and with the same U two codes differed by a quarter in one of our tests. Real carriers in such a crystal may hop as small polarons, which are left out.", "Coordinates of k are in the reciprocal axes of the conventional cell.", "The remaining notes are on the crystal's structure and ground state.", "In our tests on five chlorides and bromides, the gap in r²SCAN with a U was up to 1.5 eV too narrow. We have tested no fluoride, whose gap may be several eV too narrow.", "r²SCAN+U can choose the wrong magnetic order, or give one to a crystal that really has none.", "A U can give moments to a compound with one d electron that really has none, as it does the metal SrVO₃, and VO₂, whose ions really pair.", "With a U, an order of the d orbitals can distort a crystal far more than it really does."], "caution": "Some of these results are doubtful; see the notes after them.", "structure": {"cell": {"a": 4.8, "b": 4.819, "c": 4.965, "alpha": 97.98, "beta": 98.12, "gamma": 98.08}, "sites": [["Ba", "1a", 0, 0, 0], ["V", "1h", 0.5, 0.5, 0.5], ["F", "2i", 0.1991, 0.2696, 0.5763], ["F", "2i", 0.2604, 0.5737, 0.1971], ["F", "2i", 0.4234, 0.8065, 0.7354]], "relaxed_in": "r²SCAN+U (U = 1 eV on V)", "starting_structure": "a calculated one, made by putting other elements into a structure from the Materials Project or the Crystallography Open Database and relaxing it with the learned potential PET-OMat"}, "values": {"electron_mass_mₑ": 9.4, "electron_masses_by_direction_mₑ": {"at 15° from [10−1]": 7.2, "at 13° from [111]": 9.2, "at 19° from [1−10]": 14}, "electron_density_of_states_mass_mₑ": 4.3, "effective_density_of_conduction_states_at_300_K_per_cm3": 2.3e+20, "conduction_bottom_at": "zone-boundary point k = (0.5, −0.5, 0)", "distance_to_the_next_conduction_band_of_its_spin_eV": 0.02, "distance_to_the_conduction_bottom_of_the_other_spin_eV": 0.75, "hole_mass_mₑ": 28, "hole_masses_by_direction_mₑ": {"at 17° from [111]": 14, "at 18° from b": 43, "at 18° from [10−1]": "over 50"}, "hole_density_of_states_mass_mₑ": 14, "effective_density_of_valence_states_at_300_K_per_cm3": 1.4e+21, "valence_top_at": "zone-boundary point k = (0, 0.5, 0)", "distance_to_the_next_valence_band_of_its_spin_eV": 2.37, "distance_to_the_valence_top_of_the_other_spin_eV": 2.44}, "ground_state": {"method": "r²SCAN+U", "program": "dft", "energy_above_hull_meV_per_atom": 0, "magnetic_order": "ferromagnetic", "kind_of_order_is_decided_in_this_method": false}, "notes_on_the_results": {"notes": ["Holes, whose edge lies at the zone-boundary point k = (0, 0.5, 0): 13.9 mₑ at 17° from [111], 43.2 at 18° from b and 76 at 18° from [10−1], with a harmonic mean of 27.7. Their density-of-states mass, that of one band with both spins which would hold as many carriers as all their valleys do, is 14.4 mₑ. At the edge's own wavevector, the next band of its spin lies 2.63 eV lower. Among the states within 0.1 eV of the edge, that vertical distance falls to about 2.37 eV. The other spin's edge lies about 2.44 eV lower.", "The gap of these bands, 1.34 eV, is well under HSE06's, 3.28, but HSE06 can overstate the gaps of such compounds, so either may be the nearer.", "The remaining notes are on the crystal's structure and ground state.", "The crystal's relaxation began in space group R-3 with 8 atoms in the primitive cell, and didn't keep that symmetry.", "The magnetic order is undecided, since the lowest states are too close to rank with confidence.", "The gap depends on the order: in r²SCAN+U and on the same k-points, another state, with opposed spins and no net moment, has a gap that is 0.11 eV wider."], "on_the_method": {"known_error": "We have no test on magnets or on bands as narrow as its electrons' and holes', whose masses depend strongly on the functional and the U, and whose real carriers often hop as small polarons."}}, "run_times": {"this_property": ["r²SCAN+U single point with band energies, 4 runs (8 atoms, 392 k-points, spin-polarised): from 16 s (bands at 190 k-points) to 23 s (bands at 320 k-points) on 16 vCPUs (AMD EPYC), summing to 84 s.", "BoltzTraP2, band interpolation and Boltzmann transport (8 atoms, 3 bands, 422 irreducible k-points): 7 s on 4 vCPUs (Intel Xeon).", "Together these used 23 vCPU-minutes."]}}